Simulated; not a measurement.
{"formula": "La6Mg2Ag", "space_group": "C2/m", "property": "magnetic moments under pressure", "method": {"name": "r²SCAN, from cells of slightly less and more volume with the shape and atoms relaxed, at 0 K", "program": "dft", "known_error": "In our tests of r²SCAN on three strongly magnetic metals, the net moment's fall with pressure was within 12% of the measured one in two of them, but three times too small in YFe₂, and in 29 crystals whose d ln m/d ln V was 1 or more, another meta-GGA found no magnetic order in half, and typically differed by a factor of two in the rest."}, "caution": "Some of these results are doubtful; see the notes after them.", "structure": {"cell": {"a": 17.121, "b": 3.735, "c": 11.707, "beta": 128.42}, "sites": [["La", "4i", 0.0475, 0, 0.6894], ["La", "4i", 0.2984, 0, 0.399], ["La", "4i", 0.3239, 0, 0.9649], ["Mg", "4i", 0.4188, 0, 0.7749], ["Ag", "2a", 0, 0, 0]], "relaxed_in": "r²SCAN", "starting_structure": "a calculated one from the Alexandria database"}, "values": {"log_moment_slope_with_log_volume": 6.23, "hydrostatic_bulk_modulus_GPa": 27.0}, "ground_state": {"method": "r²SCAN", "program": "dft", "energy_above_hull_meV_per_atom": 74, "magnetic_order": "antiferromagnetic", "kind_of_order_is_decided_in_this_method": false}, "notes_on_the_results": {"notes": ["With 2% less and more volume (steps of 0.02 in ln V), and the shape and atoms relaxed, in the same magnetic order, the pressure changes by +0.55 and −0.53 GPa, which is a bulk modulus of 27.0 GPa. Each 1% of volume changes a by 0.23%, b by 0.43% and c by 0.27%, and the angles too.", "The integral of the spin density's size, which is 0.28 μB per atom, changes by −13.30% when squeezed and by +11.61% when stretched, so d ln m/d ln V is 6.23.", "Its elastic constants give a hydrostatic bulk modulus of 29.3 GPa instead, so the modulus and any slopes are rough.", "The remaining notes are on the crystal's structure and ground state.", "The magnetic order is undecided, since the lowest states are too close to rank with confidence. DFT often gives a metal weak moments that the real one lacks, so this one's may not be real."]}, "run_times": {"this_property": ["r²SCAN relaxation in a fixed cell, 7 runs (9 atoms, 324 k-points, spin-polarised): from 4.9 min (2 steps) to 10 min (4 steps) on 16 vCPUs (Intel Xeon), summing to 53 min."]}}